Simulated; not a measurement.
{"formula": "In4Te3", "space_group": "Pnnm", "property": "relaxed structure and ground state", "method": {"name": "LDA", "program": "dft", "in_general": "The crystal is relaxed with density functional theory in a plane-wave PAW code, using LDA, the local density approximation, with spin. DFT starts from a learned potential's guess (PET-MAD or PET-OMat) where that lies near the starting structure, and from the starting structure too where the guess goes far. A few collinear magnetic orders are tried wherever a moment survives, and the relaxation keeps the starting symmetry unless such an order lowers it. All this is at 0 K, for perfectly ordered crystals, without zero-point energy, spin–orbit coupling, a Hubbard U or long-range dispersion forces.", "caveats": ["Spin–orbit coupling, which is left out, may narrow or close this gap. In our tests on 257 tellurides, pooled over methods from PBE and r²SCAN to hybrids and G₀W₀, it took 0.2 eV off the gap in the median, and up to 0.6.", "Its PAW files were made for PBE, and in tests two programs' LDA formation energies typically differed by 0.01 eV per atom, and by 0.02 in oxides."]}, "values": {"volume_Å3_per_atom": 30.07, "density_g_per_cm3": 6.64, "formation_energy_eV_per_atom": -0.248, "band_gap_eV": 0.07, "least_direct_gap_eV": 0.08, "magnetic_order": "none"}, "structure": {"cell": {"a": 12.545, "b": 15.157, "c": 4.428}, "sites": [["In", "4g", 0.0241, 0.1825, 0], ["In", "4g", 0.1032, 0.4283, 0], ["In", "4g", 0.1471, 0.0322, 0], ["In", "4g", 0.1567, 0.7127, 0], ["Te", "4g", 0.3523, 0.4162, 0], ["Te", "4g", 0.3644, 0.0918, 0], ["Te", "4g", 0.3662, 0.7764, 0]], "relaxed_in": "LDA", "starting_structure": "a measured one from the Crystallography Open Database", "before_relaxation": {"space_group": "Pnnm", "cell": {"a": 12.756, "b": 15.63, "c": 4.441}, "sites": [["In", "4g", 0.0248, 0.1831, 0], ["In", "4g", 0.1019, 0.4276, 0], ["In", "4g", 0.1459, 0.036, 0], ["In", "4g", 0.1551, 0.7154, 0], ["Te", "4g", 0.3519, 0.4223, 0], ["Te", "4g", 0.3605, 0.0965, 0], ["Te", "4g", 0.3626, 0.7739, 0]]}}, "measured": ["Measured at an unlisted temperature: a = 12.756 Å, b = 15.630 Å and c = 4.441 Å (Hogg and Sutherland, Acta Crystallographica B 29, 2483, 1973; COD 2106339). The relaxed volume is 4.9% smaller. In the measured cell, the relaxed fractional coordinates put every atom within 0.10 Å of its measured place."], "notes_on_the_results": {"notes": ["Relaxed In₄Te₃: space group Pnnm, 28 atoms in the primitive cell, 30.07 Å³ per atom, 6.64 g/cm³", "Neighbours: In1 has 2 In at 2.75 and 2.77 Å and 4 Te (2 at 2.97 and 2 at 3.43 Å) [InTe₄, all to one side, with angles of 80, 91, 96 and 169°]. In2 has 7 Te at 3.13 to 3.74 Å and 1 In at 3.38 Å. In3 and In4 have 1 In at 2.75 to 2.77 Å and 3 Te at 2.80 to 2.89 Å [InTe₃, with angles of 100, 101, 103 and 108°]. Te1 has 5 In (2 at 2.83, 1 at 3.13 and 2 at 3.43 Å). Te2 has 7 In (3 at 2.87 to 2.89 and 4 at 3.35 to 3.74 Å). Te3 has 5 In (1 at 2.80, 2 at 2.97 and 2 at 3.22 Å).", "DFT ends in this structure both from the starting structure and from a learned potential's guess.", "Formation energy: −0.248 eV per atom, from tetragonal In (space group I4/mmm) and trigonal Te (space group P3_121).", "Magnetism: no moments survive from a start with parallel spins.", "Band gap (LDA): 0.07 eV, indirect, from a point near k = (0.19, 0, 0) to a point near k = (0, 0.1, 0). At their nearest, the two edges' k-points lie 0.10 Å⁻¹ apart. The least direct gap is 0.08 eV, at a point near k = (0, 0.09, 0). Spin–orbit coupling, which is left out, may narrow or close this gap. In our tests on 257 tellurides, pooled over methods from PBE and r²SCAN to hybrids and G₀W₀, it took 0.2 eV off the gap in the median, and up to 0.6. Here k is in the reciprocal axes of the conventional cell."]}, "run_times": {"this_calculation": ["The learned potential PET-MAD, first guess at the structure, which DFT may not use (28 atoms): 17 s on 4 vCPUs (AMD EPYC).", "LDA single point, 5 runs (28 atoms): from 12 s (20 k-points, light settings) to 60 s (12 k-points, spin-polarised) on 4 vCPUs (AMD EPYC), summing to 3.0 min.", "LDA relaxation, 2 runs (28 atoms): 28 s (12 k-points, 6 steps) and 34 s (60 k-points, 10 steps) on 16 vCPUs.", "LDA single point with band energies, 6 runs (28 atoms, 32 k-points): from 16 s (bands at 12 k-points) to 32 s (bands at 52 k-points) on 16 vCPUs (Intel Xeon), summing to 2.2 min.", "Together these used 65 vCPU-minutes."]}}